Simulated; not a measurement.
{"formula": "LiBaRu2O8", "space_group": "C2/m", "property": "band gap", "method": {"name": "HSE06, without phonons or spin–orbit coupling", "program": "dft", "known_error": "In our tests HSE06 and r²SCAN disagreed on which magnets are half-metals, as on Co₂MnSi and Co₂FeSi, and we have no test of one spin's gap against measurement."}, "notes": ["HSE06 exaggerates a metal's splitting of the spins, and can make a half-metal of one that really has no such gap, or no moments.", "The calculation keeps the crystal's symmetry, so it could miss a gap that needs orbitals or charges to order, or atoms to pair.", "Spin–orbit coupling, which is left out, can open a gap in a partly filled 4d or 5d shell.", "An atomic sphere holds only a third to three quarters of a 4d or 5d ion's spin.", "The remaining notes are on the crystal's structure and ground state.", "Without a U, r²SCAN can turn an insulating oxide or halide with moments into a metal.", "r²SCAN can give a metal moments that are too large, or that the real one lacks, and can choose the wrong order."], "caution": "The crystal's structure or ground state is in some doubt; see the notes after the results.", "values": {"band_gap_eV": 0.0, "gap_of_one_spin_eV": 3.69, "sizes_of_the_largest_moments_within_atomic_spheres_μB": {"Ru": 0.61, "O": 0.13}}, "structure": {"cell": {"a": 8.373, "b": 5.793, "c": 7.743, "beta": 96.38}, "sites": [["Li", "2a", 0, 0, 0], ["Ba", "2c", 0, 0, 0.5], ["Ru", "4i", 0.3835, 0, 0.2086], ["O", "4i", 0.2425, 0, 0.0305], ["O", "4i", 0.314, 0, 0.4157], ["O", "8j", 0.0001, 0.2486, 0.7957]], "relaxed_in": "r²SCAN", "starting_structure": "a calculated one from the Alexandria database"}, "ground_state": {"method": "r²SCAN", "program": "dft", "energy_above_hull_meV_per_atom": 83, "band_gap_eV": 0.0, "magnetic_order": "ferromagnetic", "kind_of_order_is_decided_in_this_method": false}, "notes_on_the_results": {"notes": ["It is a half-metal in HSE06: the minority spin has a gap of 3.69 eV, with the Fermi level about 2.4 eV above the gap's lower edge.", "In r²SCAN it is a half-metal too.", "The remaining notes are on the crystal's structure and ground state.", "The magnetic order is undecided, since the lowest states are too close to rank with confidence.", "The ground state's Fermi level lies about 0.3 eV below a gap of about 0.3 eV, with 1 hole between them for every 12 atoms.", "The ground state leaves out spin–orbit coupling, which is strong on Ru, and can change or remove the moments, and with them the order and any gap."]}, "run_times": {"this_property": ["HSE06 single point with band energies, 2 runs (12 atoms, 108 k-points, bands at 10 k-points, spin-polarised): 85 s to 2.6 min each on 16 vCPUs (Intel Xeon).", "PBEsol+U single point, 4 runs (12 atoms, 18 k-points, spin-polarised): 8 to 11 s each on 4 vCPUs (Intel Xeon), summing to 37 s.", "PBEsol+U search for the lowest filling of the orbitals (12 atoms, 18 k-points, spin-polarised, light settings): 34 s on 4 vCPUs (Intel Xeon).", "Together these used 70 vCPU-minutes."]}}